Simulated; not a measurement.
{"formula": "KPuF4", "space_group": "P4/mmm", "property": "effective masses", "method": {"name": "r²SCAN without spin–orbit coupling or phonons, as the bare bands' conductivity masses, averaged over each edge's carriers at 300 K", "program": "The DFT code and BoltzTraP2 26.3.1"}, "notes": ["A carrier's mass is the harmonic mean over directions.", "The distance to the next band is the least at one k-point, among the states within 0.1 eV of the edge.", "The moments are held in their order, which a real crystal may have lost at 300 K. Another order, even of nearly the same energy, can halve or double a heavy mass.", "Values are capped at 50 mₑ. A heavier mass is only rough, and the interpolation's noise can make it far too light.", "The magnetic cell is 4 times as large as the crystal's primitive cell. That folds the bands, so the next band can be the same one, brought from another wavevector.", "In reality an actinide's 5f bands are much changed by spin–orbit coupling and by correlation, which are left out, so the figures for any edge that is made of them are only a rough guide.", "The remaining notes are on the crystal's structure and ground state.", "A partly filled 5f shell has several states in r²SCAN, and a calculation can end in one that is up to 0.1 eV per atom above the lowest, with another gap and another ranking of the magnetic orders.", "r²SCAN puts the filled 5f levels of plutonium too high and the empty ones too low, so the real gap may be much wider than r²SCAN's, as it was by 1.5 to 2 eV in our tests of three dioxides.", "The ground state's two gaps alone don't show whether spin–orbit coupling has inverted the bands.", "With spin–orbit coupling a gap in r²SCAN is usually too narrow, unless the bands are inverted, so it needn't be nearer the real one than the gap without.", "r²SCAN can choose the wrong magnetic order, or give one to a crystal that really has none."], "caution": "Some of these results are doubtful; see the notes after them.", "values": {"electron_mass_mₑ": "over 50", "electron_masses_by_direction_mₑ": {"in the ab plane": "over 50", "along c": "over 50"}, "electron_density_of_states_mass_mₑ": 16, "effective_density_of_conduction_states_at_300_K_per_cm3": 1.6e+21, "distance_to_the_next_conduction_band_of_its_spin_eV": 0.01, "hole_mass_mₑ": "over 50", "hole_masses_by_direction_mₑ": {"in the ab plane": 47, "along c": "over 50"}, "hole_density_of_states_mass_mₑ": 48, "effective_density_of_valence_states_at_300_K_per_cm3": 8.5e+21, "distance_to_the_next_valence_band_of_its_spin_eV": 0.0}, "structure": {"cell": {"a": 4.003, "c": 6.185}, "sites": [["K", "1a", 0, 0, 0], ["Pu", "1d", 0.5, 0.5, 0.5], ["F", "4i", 0, 0.5, 0.2858]], "relaxed_in": "r²SCAN", "starting_structure": "a calculated one, made by putting other elements into a structure from the Materials Project or the Crystallography Open Database and relaxing it with the learned potential PET-OMat"}, "ground_state": {"method": "r²SCAN", "program": "dft", "energy_above_hull_meV_per_atom": 10, "magnetic_order": "antiferromagnetic"}, "notes_on_the_results": {"notes": ["Spin–orbit coupling, which is left out, takes much of r²SCAN's gap, so the real masses may be far from these, and even several times lighter.", "Electrons: 55 mₑ in the ab plane and 52 along c, with a harmonic mean of 54. Their density-of-states mass, with all bands and valleys, is 15.9 mₑ. At the edge's own wavevector, the next band of its spin lies 0.05 eV higher. Among the states within 0.1 eV of the edge, that vertical distance falls to about 0.01 eV.", "Holes: 46.9 mₑ in the ab plane and over 3700 along c, with a harmonic mean of 70. Their density-of-states mass, with all bands and valleys, is 48.5 mₑ. Two bands of one spin meet at the edge, to within 5 meV.", "The gap of these bands, 0.60 eV, is well under HSE06's, 3.63, so their edges may be other states than the real ones, or have other shapes.", "The remaining notes are on the crystal's structure and ground state.", "The crystal lies 10 meV per atom above another structure of this formula, one built by analogy with a form of KCeF₄, in space group Pnma.", "The ground state's moments on plutonium are the spins alone, without the orbital moments that spin–orbit coupling brings. The real moments on plutonium, and their order, may be quite different, or they may vanish."], "on_the_method": {"known_error": "We have no test on magnets or on bands as narrow as its electrons' and holes', whose masses depend strongly on the functional, and whose real carriers often hop as small polarons."}}, "run_times": {"this_property": ["r²SCAN single point with band energies, 5 runs (24 atoms, 100 k-points, spin-polarised): from 23 s (bands at 1 k-point) to 2.5 min (bands at 320 k-points) on 16 vCPUs (Intel Xeon), summing to 6.5 min.", "BoltzTraP2, band interpolation and Boltzmann transport (24 atoms, 12 bands, 43 irreducible k-points): 4 s on 4 vCPUs (AMD EPYC).", "Together these used 1.8 vCPU-hours."]}}